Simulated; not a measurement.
{"formula": "Cs3CuHf2Te10", "space_group": "P-1", "property": "effective masses", "method": {"name": "r²SCAN+rVV10 without spin–orbit coupling or phonons, as the bare bands' conductivity masses, averaged over each edge's carriers at 300 K", "program": "The DFT code and BoltzTraP2 26.3.1", "known_error": "We have no test on bands as narrow as its holes', whose masses depend strongly on the functional, and whose real carriers often hop as small polarons, while in our tests the electrons' masses of 12 semiconductors were 8% off HSE06's."}, "notes": ["A carrier's mass is the harmonic mean over directions.", "The distance to the next band is the least at one k-point, among the states within 0.1 eV of the edge.", "Spin–orbit coupling on its heavy atoms can change the masses markedly.", "Coordinates of k are in the reciprocal axes of the conventional cell.", "The remaining notes are on the crystal's structure and ground state.", "r²SCAN+rVV10 puts Cu's and Ag's filled d levels too high, so such a compound's gap is typically 0.6 to 1.1 eV too narrow, and can close."], "caution": "Some of these results are doubtful; see the notes after them.", "values": {"electron_mass_mₑ": 2.1, "electron_masses_by_direction_mₑ": {"at 9° from [1−1−1]": 0.9, "at 13° from [11−1]": 5.3, "at 11° from [101]": 6.7}, "electron_density_of_states_mass_mₑ": 4.3, "effective_density_of_conduction_states_at_300_K_per_cm3": 2.2e+20, "conduction_bottom_at": "zone-boundary point k = (0, 0.5, 0.5)", "distance_to_the_next_conduction_band_eV": 0.0, "hole_mass_mₑ": 3.4, "hole_masses_by_direction_mₑ": {"at 5° from [10−1]": 2.1, "at 6° from b": 3.7, "at 12° from [101]": 6.9}, "hole_density_of_states_mass_mₑ": 3.9, "effective_density_of_valence_states_at_300_K_per_cm3": 1.9e+20, "valence_top_at": "zone-boundary point k = (0.5, 0.5, 0.5)", "distance_to_the_next_valence_band_eV": 0.0}, "structure": {"cell": {"a": 9.949, "b": 10.976, "c": 11.181, "alpha": 88.1, "beta": 90.1, "gamma": 78.8}, "sites": [["Cs", "2i", 0.0539, 0.2367, 0.1093], ["Cs", "2i", 0.2001, 0.3758, 0.6047], ["Cs", "2i", 0.3839, 0.8902, 0.7617], ["Cu", "2i", 0.4209, 0.3752, 0.0578], ["Hf", "2i", 0.1909, 0.8405, 0.3559], ["Hf", "2i", 0.3913, 0.6225, 0.1352], ["Te", "2i", 0.0334, 0.0913, 0.8058], ["Te", "2i", 0.0908, 0.7513, 0.5739], ["Te", "2i", 0.105, 0.6375, 0.2085], ["Te", "2i", 0.1696, 0.0888, 0.4304], ["Te", "2i", 0.284, 0.8871, 0.1035], ["Te", "2i", 0.3073, 0.4038, 0.2616], ["Te", "2i", 0.3393, 0.5589, 0.8948], ["Te", "2i", 0.4221, 0.6344, 0.3942], ["Te", "2i", 0.4272, 0.2009, 0.9111], ["Te", "2i", 0.4617, 0.8761, 0.4326]], "relaxed_in": "r²SCAN+rVV10", "starting_structure": "a calculated one from the Materials Project"}, "ground_state": {"method": "r²SCAN+rVV10", "program": "dft", "energy_above_hull_meV_per_atom": 0, "magnetic_order": "none"}, "notes_on_the_results": {"notes": ["A check of the slopes at some points suggests that the interpolation makes the electrons about 8% too heavy.", "A check of the slopes at some points suggests that the interpolation makes the holes about 8% too heavy."]}, "run_times": {"this_property": ["r²SCAN+rVV10 single point with band energies, 7 runs (32 atoms, 8 k-points): from 27 s (bands at 1 k-point) to 8.2 min (bands at 320 k-points) on 16 vCPUs (Intel Xeon), summing to 30 min.", "BoltzTraP2, band interpolation and Boltzmann transport (32 atoms, 13 bands, 637 irreducible k-points): 14 s on 4 vCPUs (Intel Xeon).", "Together these used 8.1 vCPU-hours."]}}